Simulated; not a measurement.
{"formula": "CsZr2(AsO4)3", "space_group": "R-3c", "property": "spin–orbit splittings at the band edges", "method": {"name": "r²SCAN with spin–orbit coupling", "program": "dft", "known_error": "In our tests on 11 semiconductors with no atom heavier than tellurium, r²SCAN's split-off energies were typically 5% under the measured ones (in Carrier and Wei, arXiv:cond-mat/0403409), while its gaps are usually too narrow, and its spin splittings have had only one test against measurement (Sakano et al., arXiv:1205.3005)."}, "notes": ["The bands, and so the gap, were made self-consistent with spin–orbit coupling, with no atom moved.", "The crystal has an inversion, which with time reversal keeps every level twofold, so no band's spins are split.", "Coordinates of k are in the reciprocal axes of the conventional cell.", "The remaining notes are on the crystal's structure and ground state.", "The gap in r²SCAN is typically 20 to 30% too narrow, by our tests."], "values": {"r²SCAN_gap_without_the_coupling_eV": 5.39, "r²SCAN_gap_with_the_coupling_eV": 5.38, "valence_top_at": "Γ", "conduction_bottom_at": "near k = (0.17, 0.42, 1)", "valence_spin_splitting_meV": 0, "valence_spin_splitting_coefficient_α_eV_Å": 0, "conduction_spin_splitting_meV": 0, "conduction_spin_splitting_coefficient_α_eV_Å": 0}, "structure": {"cell": {"a": 8.919, "c": 25.865}, "sites": [["Cs", "6b", 0, 0, 0], ["Zr", "12c", 0, 0, 0.1513], ["As", "18e", 0.2765, 0, 0.25], ["O", "36f", 0.0314, 0.1998, 0.8966], ["O", "36f", 0.0738, 0.2135, 0.1997]], "relaxed_in": "r²SCAN", "starting_structure": "a calculated one from the Materials Cloud three-dimensional crystals database, as copied in the data set Massive Atomic Diversity"}, "ground_state": {"method": "r²SCAN", "program": "dft", "energy_above_hull_meV_per_atom": 0, "magnetic_order": "none"}, "notes_on_the_results": {"notes": ["Without the coupling, neither edge is a threefold level that lies clear of the other bands, so no split-off energy is given."]}, "run_times": {"this_property": ["r²SCAN+SOC single point with band energies (36 atoms, 16 k-points, with a search for the band edges over many further k-points): 17 s on 16 vCPUs (AMD EPYC)."]}}